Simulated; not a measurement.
{"formula": "Na4SrSi3O9", "space_group": "R32", "property": "spin–orbit splittings at the band edges", "method": {"name": "r²SCAN with spin–orbit coupling", "program": "dft", "known_error": "In our tests on 11 semiconductors with no atom heavier than tellurium, r²SCAN's split-off energies were typically 5% under the measured ones (in Carrier and Wei, arXiv:cond-mat/0403409), while its gaps are usually too narrow, and its spin splittings have had only one test against measurement (Sakano et al., arXiv:1205.3005)."}, "notes": ["The bands, and so the gap, were made self-consistent with spin–orbit coupling, with no atom moved.", "Coordinates of k are in the reciprocal axes of the conventional cell.", "The remaining notes are on the crystal's structure and ground state.", "The gap in r²SCAN is typically 20 to 30% too narrow, by our tests."], "structure": {"cell": {"a": 10.779, "c": 6.557}, "sites": [["Na", "3a", 0, 0, 0], ["Na", "9e", 0.4802, 0, 0.5], ["Sr", "3b", 0, 0, 0.5], ["Si", "9d", 0.5339, 0, 0], ["O", "9e", 0.7404, 0, 0.5], ["O", "18f", 0.0634, 0.2022, 0.2309]], "relaxed_in": "r²SCAN", "starting_structure": "a calculated one from the Materials Project"}, "values": {"r²SCAN_gap_without_the_coupling_eV": 5.0, "r²SCAN_gap_with_the_coupling_eV": 5.0, "valence_top_at": "near k = (0, 0.08, 0.67)", "conduction_bottom_at": "Γ", "valence_spin_splitting_meV": 2, "conduction_spin_splitting_meV": 0, "conduction_spin_splitting_coefficient_α_eV_Å": "under 0.05"}, "ground_state": {"method": "r²SCAN", "program": "dft", "energy_above_hull_meV_per_atom": 36, "magnetic_order": "none"}, "notes_on_the_results": {"notes": ["Without the coupling, neither edge is a threefold level that lies clear of the other bands, so no split-off energy is given.", "Spins at the valence edge: the band's two branches lie 1.8 meV apart. The edge is a valley away from the k-points at which time reversal makes them meet, so it has no linear coefficient.", "Spins at the conduction edge: the band's two branches lie within 1 meV of each other. Near Γ they have no splitting that is linear in k, or one with a coefficient under 0.05 eV Å."]}, "run_times": {"this_property": ["r²SCAN+SOC single point with band energies (17 atoms, 54 k-points, with a search for the band edges over many further k-points): 32 s on 16 vCPUs (AMD EPYC)."]}}